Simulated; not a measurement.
{"subject": "Diffusion of one Mo adatom on Mo(110) with Al in a quarter of its top layer", "series": ["Adatoms on Mo(110) with Al in a quarter of its top layer, in which the adatom changes", "Mo adatoms on Mo(110), with a solute in a quarter of its top layer, in which the solute changes"], "substrate": "The cell has Al₄Mo₆₀ and one adatom, in 10.89 × 10.89 Å at 109°, and is 22.2 Å high. It was cut from the bcc crystal (a = 3.143 Å in r²SCAN+rVV10), with close-packed rows along x, and its lowest 32 atoms are held. The added element's arrangement is a chosen model, p(2×2), and wasn't compared with others, such as mixed, clustered or misfitted ones. The clean slab was relaxed in each semilocal method, also from one random shake, which found nothing lower by over 0.02 eV. No other reconstruction was tried, whatever the real face does.", "method": {"r²SCAN+rVV10": "Plane-wave PAW in the DFT code, with a cutoff of 450 eV (the middle of a smooth one), 3 × 3 k-points centred on Γ, Gaussian smearing of 0.15 eV extrapolated to zero, and a dipole correction. Spin is collinear, with a free moment. Each site and saddle is converged to 0.03 eV/Å on DFT's own forces, and each saddle's DFT curvature along its path is negative or nearly zero, unless a doubt says otherwise. Forces had an SCF tolerance of 1e-6 eV an atom, which is looser than the default. Each energy had the default, and the program's search for lower electronic states.", "PBEsol": "Converged in the same way at its own lattice constant (-0.4%), with a cutoff of 420 eV. Its points began at r²SCAN+rVV10's, and it had no search of its own for other sites or paths.", "RPBE": "Converged in the same way at its own lattice constant (+1.0%), with a cutoff of 420 eV. Its points began at r²SCAN+rVV10's, and it had no search of its own for other sites or paths.", "search": "The learned potential PET-MAD-S v1.6.0 and then PET-OMat-S v1.0.0, corrected to this case's 18 r²SCAN+rVV10 points, proposed the structures. From 14 unlike places it found 2 sites and traced 4 paths between sites, and 3 exchanges with one surface atom, of which DFT followed the lowest if it came within about 0.6 eV of the hops. Every energy here is DFT's, but which sites a saddle joins, and the stability of each point in other directions, rest on that corrected potential. An exchange that DFT didn't follow can still end far below the adatom's lowest site.", "left_out": "The energies have no zero-point or thermal part, and no spin–orbit coupling. The cell is neutral, and the surface has no defects but those named."}, "known_errors": ["No measurement on a strained, capped, alloyed or partly covered metal was compared. Against 87 measured barriers on flat faces, mostly of metals, r²SCAN+rVV10's median error is 26% (0.08 eV), more often too high than too low, which misses our mark of 20%. Between cases that share an adatom or a substrate and differ by over 0.1 eV, it has the right order in 169 of 186 pairs, with a mean error of 47% of the mean difference. The measurements have errors too, and those of different laboratories sometimes differ severalfold. On the 67 that all three have, the median errors are 25% in r²SCAN+rVV10, 26% in PBEsol and 19% in RPBE.", "Against 26 measured adsorption energies of metal atoms, nearly all on metals, r²SCAN+rVV10's median error is 26% (0.53 eV; always guessing the measured median gives 15%), and it binds too strongly in 21. That misses our mark of 10%.", "A harder search from other starts, begun on another potential, was made for 24 random cases of this sort. It changed none of 31 barriers by over 0.03 eV, and 2 more had a value in only one of the searches. Rearranged structures are only met by chance, and it met one over 0.1 eV below the usual search's lowest in 1 of those cases. In one its lowest site was 1.6 eV (20%) higher.", "In 15 random cases on flat metals, two more layers with a finer k-mesh and more vacuum changed barriers by a mean of 0.01 eV (2% of their mean size) and at most 0.03 eV, and adsorption energies by a mean of 0.04 eV (1% or less of their mean size) and at most 0.14 eV. In 1 case the larger cell gave no barrier. In one more the two cells' lowest sites were unlike structures, 2.8 eV apart.", "In 11 random cases on flat metals, a wider cell changed barriers by a mean of 0.01 eV (3% of their mean size) and at most 0.07 eV, and adsorption energies by a mean of 0.04 eV (1% of their mean size) and at most 0.11 eV. In one more the two cells' lowest sites were unlike structures, 1.1 eV apart."], "meanings": "An adsorption energy is from the clean slab and the free atom, and is negative where the atom binds. A barrier for hopping is the highest saddle on the lowest route that was found from the adatom's lowest site to a copy of it, less that site's energy. A structure counts as rearranged, and not as a site, if an atom of the slab has left its place, or if the adatom lies over 2 Å below where it would touch the slab from above (by covalent radii).", "energies_eV": {"barrier for hopping, in the easiest direction": {"r²SCAN+rVV10": 1.259, "PBEsol": 1.379, "RPBE": 1.254}, "adsorption energy": {"r²SCAN+rVV10": -4.562, "PBEsol": -5.683, "RPBE": -4.46}}, "agreement_between_methods": ["The barrier for hopping spans 0.125 eV among these 3 methods, or 10% of their mean size.", "The adsorption energy spans 1.223 eV among these 3 methods, or 25% of their mean size.", "They agree on the sign of each energy that more than one of them gives."], "rates_per_second": {"about": "At 25, 100, 250 and 400 °C, for crossing one copy of that saddle from the site that its barrier counts from, by transition-state theory with no tunnelling or recrossing. Every method takes r²SCAN+rVV10's prefactors, which treat the adatom alone, on a held slab, as a quantum harmonic oscillator. The prefactors haven't been checked against measurements, and an error of 0.1 eV in a barrier changes a rate 49-fold at 25 °C and 5.6-fold at 400 °C.", "hopping, in the easiest direction": {"prefactor": "3.3e12, 3.3e12, 3.2e12, 3.2e12 (from vibrations of 2.3, 3.5 and 7.0 THz at the site, and 3.5 and 5.1 THz across the saddle)", "r²SCAN+rVV10": "1.7e-9, 3.2e-5, 2.4e0, 1.2e3", "PBEsol": "1.6e-11, 7.7e-7, 1.7e-1, 1.5e2", "RPBE": "2.1e-9, 3.8e-5, 2.7e0, 1.3e3", "fastest_over_slowest": "1.3e2, 49, 16, 8.6"}}, "routes_in_r²SCAN+rVV10": {"barrier for hopping, in the easiest direction": "Routes of this height span the whole plane. On the corrected potential one of them has 2 moves, of 2.4 and 3.0 Å, and advances by (-1.8, 5.1) Å."}, "sites_and_saddles_in_r²SCAN+rVV10": {"lowest site": {"place": "0.3 Å from a long bridge (the lattice's own site)", "nearest_neighbours_A": "2 Mo at 2.39, 1 Mo at 2.66", "height_over_the_clean_slab's_outermost_atom_A": 1.61, "most_displaced_atom_of_the_slab": "Mo, by 0.11 Å", "adatom's_Bader_charge_e": -0.31, "adatom's_Hirshfeld_moment_muB": 0.0, "change_in_the_work_function_eV": -0.39, "atoms_around_the_adatom_A": "Mo 0.00 0.00 0.00; Mo 1.13 1.15 -1.76; Mo -0.71 -1.45 -1.76; Mo -1.65 1.17 -1.73; Al 2.01 -1.42 -1.50; Mo 0.25 -0.18 -3.91; Al 0.21 3.72 -1.60; Al -3.43 -1.44 -1.60"}, "saddle of the hop": {"energy_over_the_lowest_site_eV": 1.259, "place": "0.2 Å from a short bridge", "nearest_neighbours_A": "1 Mo at 2.25", "height_over_the_clean_slab's_outermost_atom_A": 1.76, "most_displaced_atom_of_the_slab": "Al, by 0.22 Å", "adatom's_Bader_charge_e": -0.41, "adatom's_Hirshfeld_moment_muB": 1.82, "cell's_moment_muB": 1.87, "change_in_the_work_function_eV": -0.42, "adatom's_rough_share_of_the_motion_along_the_path": 0.91, "atoms_around_the_adatom_A": "Mo 0.00 0.00 0.00; Mo -1.26 0.11 -1.87; Al 1.61 0.16 -1.93; Mo -0.33 -2.42 -1.89; Mo 0.57 2.66 -1.86; Mo 2.37 -2.42 -1.90; Mo -2.17 2.71 -1.92"}, "other site 1": {"energy_over_the_lowest_site_eV": 0.361, "place": "a long bridge (the lattice's own site)", "nearest_neighbours_A": "1 Mo at 2.37, 1 Al at 2.53, 2 Mo at 2.58", "height_over_the_clean_slab's_outermost_atom_A": 1.45, "most_displaced_atom_of_the_slab": "Mo, by 0.28 Å", "adatom's_Bader_charge_e": -0.6, "adatom's_Hirshfeld_moment_muB": 0.0, "change_in_the_work_function_eV": -0.34, "atoms_around_the_adatom_A": "Mo 0.00 0.00 0.00; Mo 0.98 1.39 -1.65; Al -1.15 -1.62 -1.57; Mo 1.61 -1.33 -1.52; Mo -1.79 1.07 -1.52; Mo -0.09 -0.12 -3.77; Mo -0.10 3.80 -1.61; Mo 3.61 1.17 -1.61"}}, "clean_surface": {"work_function_eV": {"r²SCAN+rVV10": 4.62, "PBEsol": 4.61, "RPBE": 4.35}, "top_layer's_d_band_centre_from_the_Fermi_level_eV": {"r²SCAN+rVV10": {"Mo": -0.09}}}, "free_atom": {"moment_muB": {"r²SCAN+rVV10": 6.0, "PBEsol": 6.0, "RPBE": 6.0}}, "run_times": ["r²SCAN+rVV10 relaxation of a bulk metal in the DFT code (1 atoms): 9 s on 8 vCPUs (AMD EPYC).", "r²SCAN+rVV10 relaxation of a clean slab (64 atoms): 417 s on 16 vCPUs (AMD EPYC).", "search for sites and paths on the learned potential PET-MAD-S v1.6.0 (65 atoms): 199 s on 8 vCPUs (AMD EPYC).", "r²SCAN+rVV10 single points that steer the search in the DFT code, 4 runs (65 atoms): 205 to 302 s each on 16 vCPUs (AMD EPYC).", "search for sites and paths on the learned potential PET-OMat-S v1.0.0, corrected to the DFT points so far, 4 runs (65 atoms): 72 to 205 s each on 8 vCPUs (AMD EPYC).", "r²SCAN+rVV10 points that settle a minimum, and its search for lower states, in the DFT code, 2 runs (65 atoms): 406 to 612 s each on 16 vCPUs (AMD EPYC).", "r²SCAN+rVV10 points that settle a saddle, and its search for lower states, in the DFT code (65 atoms): 701 s on 16 vCPUs (AMD EPYC).", "r²SCAN+rVV10 single point of a clean slab, with the search for lower states, in the DFT code (64 atoms): 338 s on 16 vCPUs (AMD EPYC).", "r²SCAN+rVV10 states of a free atom in the DFT code (1 atoms): 25 s on 8 vCPUs (AMD EPYC).", "r²SCAN+rVV10 single points for the adatom's vibrations in the DFT code, 2 runs (65 atoms): 170 to 420 s each on 16 vCPUs (AMD EPYC).", "PBEsol relaxation of a bulk metal in the DFT code (1 atoms): 7 s on 8 vCPUs (AMD EPYC).", "PBEsol relaxation of a clean slab, 2 runs (64 atoms): 24 to 347 s each on 16 vCPUs (AMD EPYC).", "PBEsol single point of a clean slab, with the search for lower states, in the DFT code (64 atoms): 160 s on 16 vCPUs (AMD EPYC).", "PBEsol states of a free atom in the DFT code (1 atoms): 10 s on 8 vCPUs (AMD EPYC).", "PBEsol points that settle a minimum, and its search for lower states, in the DFT code (65 atoms): 217 s on 16 vCPUs (AMD EPYC).", "PBEsol points that settle a saddle, and its search for lower states, in the DFT code (65 atoms): 375 s on 16 vCPUs (AMD EPYC).", "RPBE relaxation of a bulk metal in the DFT code (1 atoms): 7 s on 8 vCPUs (AMD EPYC).", "RPBE relaxation of a clean slab, 2 runs (64 atoms): 19 to 260 s each on 16 vCPUs (AMD EPYC).", "RPBE single point of a clean slab, with the search for lower states, in the DFT code (64 atoms): 181 s on 16 vCPUs (AMD EPYC).", "RPBE states of a free atom in the DFT code (1 atoms): 9 s on 8 vCPUs (AMD EPYC).", "RPBE points that settle a minimum, and its search for lower states, in the DFT code (65 atoms): 238 s on 16 vCPUs (AMD EPYC).", "RPBE points that settle a saddle, and its search for lower states, in the DFT code (65 atoms): 672 s on 16 vCPUs (AMD EPYC)."]}